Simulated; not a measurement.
{"formula": "NbNiGa", "space_group": "F-43m", "property": "lattice thermal conductivity", "of": {"temperature_K": 600}, "method": {"name": "the phonons' Boltzmann equation with three-phonon, four-phonon and isotope scattering, and wave-like tunnelling between branches, on forces from r²SCAN", "program": "The DFT code, phono3py 4.13 and FourPhonon 1.3, with our own scripts for the force constants", "known_error": "In our test of r²SCAN near 300 K on 44 crystals that are bonded in three dimensions, it lay typically 13% above single crystals' measured values and 50% above polycrystals', and one in ten was off by a factor of 2."}, "notes": ["The conductivity is a mean over directions, for the perfect lattice as it is at 0 K, whether or not that survives to this temperature.", "The force constants were fitted to the forces in 78 randomly displaced supercells, with Born charges found by perturbation theory with r²SCAN.", "The strongest bonds set the cubic forces' share, which says little of a loosely held atom.", "The carriers' medians are weighted by the heat that each mode carries, and that of the free path needn't be the product of the other two. These medians follow whichever modes still carry the heat, so more scattering can raise them.", "Branches are counted from the lowest at each wavevector.", "The phonons' mesh has 4,913 wavevectors, and a listed mode's share of the heat is that of all its equivalent wavevectors together. The modes nearest Γ also stand for the longer waves that the mesh misses, so their shares, and those of the lowest frequencies, depend on the mesh.", "Tunnelling between branches is in the conductivity, and is left out of the shares of the heat and of the medians.", "The grains' walls are taken to scatter every phonon.", "The crystal is taken as perfectly ordered, and any mixing of its elements on one kind of site, as in a solid solution, would usually lower the conductivity, and greatly if their masses differ widely.", "Wavevectors q are in the reciprocal axes of the conventional cell.", "The remaining notes are on the crystal's structure and ground state.", "In an intermetallic compound, boride, carbide or silicide of a transition metal, the gap in r²SCAN can be too wide as well as too narrow."], "values": {"conductivity_W_per_m_K": 14, "isotopically_pure_conductivity_W_per_m_K": 14, "conductivity_in_100_nm_grains_W_per_m_K": 9.8, "frequency_below_which_heat_is_carried_in_100_nm_grains_cm-1": {"50%": 138, "90%": 214}, "percent_of_heat_by_the_lowest_three_branches_in_100_nm_grains": 74, "lattice_thermal_diffusivity_mm2_per_s": 5.3, "isochoric_heat_capacity_MJ_per_m3_K": 2.61, "heat_carriers": {"median_free_path_nm": 25, "median_speed_km_per_s": 3.2, "median_lifetime_ps": 7.0, "percent_of_heat_capacity_that_carries_half_the_heat": 3.1}, "frequency_below_which_heat_is_carried_cm-1": {"50%": 117, "90%": 205}, "percent_of_heat_by_frequency_cm-1": {"0 to 25": 5, "25 to 50": 15, "50 to 75": 12, "75 to 100": 10, "100 to 125": 13, "125 to 150": 10, "150 to 175": 12, "175 to 200": 11, "200 to 225": 8, "over 225": 4}, "percent_of_heat_by_branch": {"1": 18, "2": 22, "3": 40, "4": 8, "5": 4, "6": 7, "7 to 9": 1}, "modes_that_carry_the_most_heat": [{"branch": 3, "at": "q = (1/17, 1/17, 1/17)", "equivalent_wavevectors": 8, "frequency_cm-1": 36, "speed_km_per_s": 6.1, "lifetime_ps": 81, "percent_of_heat": 5.7}, {"branch": 3, "at": "q = (2/17, 0, 0)", "equivalent_wavevectors": 6, "frequency_cm-1": 41, "speed_km_per_s": 5.9, "lifetime_ps": 47, "percent_of_heat": 2.2}, {"branch": 3, "at": "q = (3/17, 1/17, 1/17)", "equivalent_wavevectors": 24, "frequency_cm-1": 68, "speed_km_per_s": 5.8, "lifetime_ps": 14, "percent_of_heat": 2.0}, {"branch": 3, "at": "q = (2/17, 2/17, 0)", "equivalent_wavevectors": 12, "frequency_cm-1": 59, "speed_km_per_s": 5.9, "lifetime_ps": 24, "percent_of_heat": 1.9}, {"branch": 1, "at": "q = (1/17, 1/17, 1/17)", "equivalent_wavevectors": 8, "frequency_cm-1": 20, "speed_km_per_s": 3.4, "lifetime_ps": 77, "percent_of_heat": 1.7}, {"branch": 2, "at": "q = (1/17, 1/17, 1/17)", "equivalent_wavevectors": 8, "frequency_cm-1": 20, "speed_km_per_s": 3.4, "lifetime_ps": 77, "percent_of_heat": 1.7}, {"branch": 2, "at": "q = (3/17, 1/17, 1/17)", "equivalent_wavevectors": 24, "frequency_cm-1": 39, "speed_km_per_s": 3.3, "lifetime_ps": 36, "percent_of_heat": 1.6}, {"branch": 1, "at": "q = (3/17, 1/17, 1/17)", "equivalent_wavevectors": 24, "frequency_cm-1": 38, "speed_km_per_s": 3.3, "lifetime_ps": 31, "percent_of_heat": 1.4}], "heat_capacity_weighted_anharmonic_linewidth_percent_of_frequency": 1.1, "cubic_forces_at_classical_thermal_displacements_percent_of_harmonic": 17, "four_phonon_percent_of_heat_carrying_phonons_scattering": 11, "tunnelling_percent_of_conductivity": 1}, "structure": {"cell": {"a": 5.71}, "sites": [["Nb", "4a", 0, 0, 0], ["Ni", "4c", 0.25, 0.25, 0.25], ["Ga", "4b", 0.5, 0.5, 0.5]], "relaxed_in": "r²SCAN", "starting_structure": "a calculated one from the Alexandria database"}, "ground_state": {"method": "r²SCAN", "program": "dft", "energy_above_hull_meV_per_atom": 0, "magnetic_order": "none"}, "notes_on_the_results": {"notes": ["The conductivity would be 16% higher without four-phonon scattering, and 4% lower in the relaxation-time approximation.", "Our own correction for the longest sound waves, which phono3py's mesh samples poorly, gives 7% of the conductivity.", "By the fitted force constants, the lowest optical mode at Γ is 222 cm⁻¹, with 65% of its kinetic energy on Ga and 33% on Nb; and the lowest mode of the waves that double the cell, at X, is 133 cm⁻¹, moving the atoms mostly along the wavevector, with 54% of its kinetic energy on Ga and 46% on Nb. A mode can be low because its atoms are heavy, so these shares needn't show which atom is held most loosely.", "A separate calculation of its harmonic spectrum, by frozen waves, found no imaginary mode at its own wavevectors."]}, "run_times": {"this_property": ["Drawing of randomly displaced supercells: 1 s on 4 vCPUs (AMD EPYC).", "r²SCAN single point, 80 runs: from 10 s (21 atoms, 54 k-points) to 42 s (30 atoms, 90 k-points) on 16 vCPUs (AMD EPYC), summing to 25 min.", "r²SCAN single point, 2 runs (18 atoms, 60 k-points): 29 to 32 s each on 4 vCPUs (AMD EPYC).", "r²SCAN DFPT permittivity and Born charges with their ground state (3 atoms, 9×9×9 k-mesh, 14×14×14 k-mesh for the density and further k-points of its own for the field's response): 50 s on 4 vCPUs (AMD EPYC).", "phono3py and FourPhonon, phonon Boltzmann transport with three-phonon scattering and randomly sampled four-phonon processes, after a fit of force constants to given forces (3 atoms, 4,913 three-phonon q-points): 80 s on 16 vCPUs (AMD EPYC).", "Together these used 7.1 vCPU-hours."]}}